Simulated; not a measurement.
{"formula": "Rb2CdCl3F", "space_group": "Immm", "property": "Bader charges", "method": {"name": "r²SCAN+rVV10, with Bader's analysis of the density", "program": "our DFT code", "known_error": "In our tests on over 100 crystals, our DFT code's and VASP's mean charges of an element differed by 0.01 e in the median, and by about 0.3 e at most, in perchlorates, where our DFT code's match a calculation with all the electrons."}, "notes": ["Sites are numbered by element in the order of the structure's list, and are given only where an element's atoms differ by 0.05 e or more.", "A Bader charge is not an oxidation state: in a salt it's usually smaller, and in an alloy it also counts how the atoms share the space.", "Our own script averages the atoms' charges, and gives any maximum of the density on a bond between two like atoms of a non-metal or metalloid to those atoms.", "The remaining notes are on the crystal's structure and ground state.", "The gap of a halide in r²SCAN+rVV10 is typically 25 to 35% too narrow, by our tests."], "structure": {"cell": {"a": 4.421, "b": 5.165, "c": 16.505}, "sites": [["Rb", "4i", 0, 0, 0.3564], ["Cd", "2a", 0, 0, 0], ["Cl", "2d", 0.5, 0, 0.5], ["Cl", "4i", 0, 0, 0.1598], ["F", "2b", 0, 0.5, 0.5]], "relaxed_in": "r²SCAN+rVV10", "starting_structure": "a calculated one from the Alexandria database"}, "values": {"mean_charges_e": {"Rb": 0.87, "Cd": 1.32, "Cl": -0.75, "F": -0.8}, "charges_of_unlike_sites_e": {"Cl1": -0.71, "Cl2": -0.77}, "mean_basin_volumes_Å3": {"Rb": 27.6, "Cd": 14.8, "Cl": 33.1, "F": 16.8}}, "ground_state": {"method": "r²SCAN+rVV10", "program": "our DFT code", "energy_above_hull_meV_per_atom": 22, "magnetic_order": "none"}, "run_times": {"this_property": ["Our DFT code, r²SCAN+rVV10 single point with Bader charges (7 atoms, 240 k-points): 26 s on 4 vCPUs (Intel Xeon)."]}}